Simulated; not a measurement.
{"formula": "RbMnSb", "space_group": "P4/nmm", "property": "altermagnetism and spin splitting", "method": {"name": "r²SCAN+rVV10", "program": "dft", "known_error": "Its classing of a given order agreed with a second analysis for all 137 antiferromagnets in our tests, so it is as sure as the calculated order and structure."}, "notes": ["In the calculated order, spins are opposed in all of the Mn–Mn pairs at 3.32 Å and in none at 4.69 Å. The real crystal's pattern can be another.", "The values leave out spin–orbit coupling.", "The remaining notes are on the crystal's structure and ground state.", "Without a U, the gap in r²SCAN+rVV10 of a compound with moments on an open d shell can be several times too narrow.", "With spin–orbit coupling a gap in r²SCAN+rVV10 is usually too narrow, so it needn't be nearer the real one than the gap without.", "r²SCAN+rVV10 can choose the wrong magnetic order, or give one to a crystal that really has none."], "structure": {"origin_choice": 2, "cell": {"a": 4.694, "c": 8.447}, "sites": [["Rb", "2c", 0.25, 0.25, 0.3524], ["Mn", "2a", 0.75, 0.25, 0], ["Sb", "2c", 0.25, 0.25, 0.8187]], "relaxed_in": "r²SCAN+rVV10", "starting_structure": "a measured one from the Crystallography Open Database"}, "values": {"is_altermagnet": false, "largest_spin_moment_within_a_sphere_μB": 4.28}, "measured": ["Measured: ordered moment 4.22 μB (powder, for Mn, 9.9 K, neutron diffraction).", "Measured: ordered moment 4.22 μB (for Mn, at 9.9 K, by neutron diffraction)."], "ground_state": {"method": "r²SCAN+rVV10", "program": "dft", "energy_above_hull_meV_per_atom": 0, "magnetic_order": "antiferromagnetic"}, "notes_on_the_results": {"notes": ["It isn't an altermagnet, since a translation takes one spin's atoms to the other's, which makes the two spins' bands the same at every k-point. None of the orders that were searched is one."]}}